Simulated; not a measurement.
{"series": "A metal's adatom takes a ligand from the terrace and desorbs (the metal and its face: Cu on Cu(111); the element that it takes: Cl; the atoms of that element that it already has: 1; its other ligands, which are O atoms: 0)", "what_changes": "the atoms of that element on the cell's terrace", "about": "These values are gathered from the members' own records, and the series may have further members that aren't given here. A pair of members is compared in the methods that have both. The methods disagree on it if two put it in opposite orders, each by more than any stated margin, and it's otherwise too close to tell if one is within that margin. Signs are counted likewise. A percentage is null where the mean size is within the margin. Agreement between methods doesn't show that they're right.", "quantities": [{"quantity": "the barrier to the ligand's uptake, from the lowest earlier minimum, in eV", "methods_and_checks": ["Plane-wave PAW DFT on slabs in the DFT code, with no zero-point terms. A learned potential proposed the structures, r²SCAN+rVV10 converged them, and any other method is a single point on those. This sort of step hasn't been checked against measurements. In a related check of 14 measured bonds of H, O, Cl and I atoms to metals, r²SCAN+rVV10 overbound by a mean 12% (28% in the four with a halogen), where RPBE erred by 5%. RPBE has no dispersion term, so can put a state that dispersion binds, as it does a large adsorbed molecule, far too high. The methods' agreement is therefore also counted without it. Each member's path starts from just one arrangement. So a difference of several tenths of an eV, or as much as a barrier itself, may only reflect the side from which the ligand comes, or a missed path."], "members": [{"member": "1", "note": "Its own record lists a doubt. Its saddle is very loose, or another motion's. The barrier's saddle is that of the approach across the terrace, with the new bond's atoms still 3.3 Å apart. The barrier counts from before a move of 4.6 Å to the path's start, whose own saddle wasn't located. ", "r²SCAN+rVV10": 0.19, "rev-vdW-DF2": 0.19, "RPBE": 0.2}, {"member": "4", "note": "Its own record lists a doubt.", "r²SCAN+rVV10": 0.11, "rev-vdW-DF2": 0.12, "RPBE": 0.13}], "agreement": {"margin": 0.03, "all methods but RPBE": {"on_each_member's_sign": {"agree": 2, "disagree": 0}, "on_each_pair's_order": {"agree": 1, "disagree": 0}}, "all methods": {"on_each_member's_sign": {"agree": 2, "disagree": 0}, "on_each_pair's_order": {"agree": 1, "disagree": 0}}, "rev-vdW-DF2 against r²SCAN+rVV10": {"on_each_member's_sign": {"agree": 2, "disagree": 0}, "on_each_pair's_order": {"agree": 1, "disagree": 0}, "mean_difference": 0.005, "mean_absolute_difference_as_percent_of_the_mean_size": 3.3, "mean_absolute_difference_in_changes_between_members_as_percent_of_their_mean_size": 12.5}, "RPBE against r²SCAN+rVV10": {"on_each_member's_sign": {"agree": 2, "disagree": 0}, "on_each_pair's_order": {"agree": 1, "disagree": 0}, "mean_difference": 0.015, "mean_absolute_difference_as_percent_of_the_mean_size": 10.0, "mean_absolute_difference_in_changes_between_members_as_percent_of_their_mean_size": 12.5}}}, {"quantity": "the reaction energy of the ligand's uptake, to the lowest adsorbed product found, in eV", "methods_and_checks": ["Plane-wave PAW DFT on slabs in the DFT code, with no zero-point terms. A learned potential proposed the structures, r²SCAN+rVV10 converged them, and any other method is a single point on those. This sort of step hasn't been checked against measurements. In a related check of 14 measured bonds of H, O, Cl and I atoms to metals, r²SCAN+rVV10 overbound by a mean 12% (28% in the four with a halogen), where RPBE erred by 5%. RPBE has no dispersion term, so can put a state that dispersion binds, as it does a large adsorbed molecule, far too high. The methods' agreement is therefore also counted without it."], "members": [{"member": "1", "note": "Its own record lists a doubt.", "r²SCAN+rVV10": -0.12, "rev-vdW-DF2": -0.17, "RPBE": -0.27}, {"member": "4", "note": "Its own record lists a doubt.", "r²SCAN+rVV10": -0.32, "rev-vdW-DF2": -0.36, "RPBE": -0.48}], "agreement": {"margin": 0.03, "all methods but RPBE": {"on_each_member's_sign": {"agree": 2, "disagree": 0}, "on_each_pair's_order": {"agree": 1, "disagree": 0}}, "all methods": {"on_each_member's_sign": {"agree": 2, "disagree": 0}, "on_each_pair's_order": {"agree": 1, "disagree": 0}}, "rev-vdW-DF2 against r²SCAN+rVV10": {"on_each_member's_sign": {"agree": 2, "disagree": 0}, "on_each_pair's_order": {"agree": 1, "disagree": 0}, "mean_difference": -0.045, "mean_absolute_difference_as_percent_of_the_mean_size": 20.5, "mean_absolute_difference_in_changes_between_members_as_percent_of_their_mean_size": 5.0}, "RPBE against r²SCAN+rVV10": {"on_each_member's_sign": {"agree": 2, "disagree": 0}, "on_each_pair's_order": {"agree": 1, "disagree": 0}, "mean_difference": -0.155, "mean_absolute_difference_as_percent_of_the_mean_size": 70.5, "mean_absolute_difference_in_changes_between_members_as_percent_of_their_mean_size": 5.0}}}, {"quantity": "the desorption energy of the lowest adsorbed product found, in eV", "methods_and_checks": ["Plane-wave PAW DFT on slabs in the DFT code, with no zero-point terms. A learned potential proposed the structures, r²SCAN+rVV10 converged them, and any other method is a single point on those. This sort of step hasn't been checked against measurements. In a related check of 14 measured bonds of H, O, Cl and I atoms to metals, r²SCAN+rVV10 overbound by a mean 12% (28% in the four with a halogen), where RPBE erred by 5%. RPBE has no dispersion term, so can put a state that dispersion binds, as it does a large adsorbed molecule, far too high. The methods' agreement is therefore also counted without it."], "members": [{"member": "1", "note": "Its own record lists a doubt.", "r²SCAN+rVV10": 3.4, "rev-vdW-DF2": 2.92, "RPBE": 1.85}, {"member": "4", "note": "Its own record lists a doubt.", "r²SCAN+rVV10": 3.47, "rev-vdW-DF2": 3.01, "RPBE": 1.78}], "agreement": {"margin": 0.03, "all methods but RPBE": {"on_each_member's_sign": {"agree": 2, "disagree": 0}, "on_each_pair's_order": {"agree": 1, "disagree": 0}}, "all methods": {"on_each_member's_sign": {"agree": 2, "disagree": 0}, "on_each_pair's_order": {"agree": 0, "disagree": 1}}, "rev-vdW-DF2 against r²SCAN+rVV10": {"on_each_member's_sign": {"agree": 2, "disagree": 0}, "on_each_pair's_order": {"agree": 1, "disagree": 0}, "mean_difference": -0.47, "mean_absolute_difference_as_percent_of_the_mean_size": 13.7, "mean_absolute_difference_in_changes_between_members_as_percent_of_their_mean_size": 28.6}, "RPBE against r²SCAN+rVV10": {"on_each_member's_sign": {"agree": 2, "disagree": 0}, "on_each_pair's_order": {"agree": 0, "disagree": 1}, "mean_difference": -1.62, "mean_absolute_difference_as_percent_of_the_mean_size": 47.2, "mean_absolute_difference_in_changes_between_members_as_percent_of_their_mean_size": 200.0}}}, {"quantity": "the reaction energy, to the product in the gas, in eV", "methods_and_checks": ["Plane-wave PAW DFT on slabs in the DFT code, with no zero-point terms. A learned potential proposed the structures, r²SCAN+rVV10 converged them, and any other method is a single point on those. This sort of step hasn't been checked against measurements. In a related check of 14 measured bonds of H, O, Cl and I atoms to metals, r²SCAN+rVV10 overbound by a mean 12% (28% in the four with a halogen), where RPBE erred by 5%. RPBE has no dispersion term, so can put a state that dispersion binds, as it does a large adsorbed molecule, far too high. The methods' agreement is therefore also counted without it."], "members": [{"member": "1", "note": "Its own record lists a doubt.", "r²SCAN+rVV10": 3.28, "rev-vdW-DF2": 2.75, "RPBE": 1.57}, {"member": "4", "note": "Its own record lists a doubt.", "r²SCAN+rVV10": 3.15, "rev-vdW-DF2": 2.65, "RPBE": 1.3}], "agreement": {"margin": 0.03, "all methods but RPBE": {"on_each_member's_sign": {"agree": 2, "disagree": 0}, "on_each_pair's_order": {"agree": 1, "disagree": 0}}, "all methods": {"on_each_member's_sign": {"agree": 2, "disagree": 0}, "on_each_pair's_order": {"agree": 1, "disagree": 0}}, "rev-vdW-DF2 against r²SCAN+rVV10": {"on_each_member's_sign": {"agree": 2, "disagree": 0}, "on_each_pair's_order": {"agree": 1, "disagree": 0}, "mean_difference": -0.515, "mean_absolute_difference_as_percent_of_the_mean_size": 16.0, "mean_absolute_difference_in_changes_between_members_as_percent_of_their_mean_size": 23.1}, "RPBE against r²SCAN+rVV10": {"on_each_member's_sign": {"agree": 2, "disagree": 0}, "on_each_pair's_order": {"agree": 1, "disagree": 0}, "mean_difference": -1.78, "mean_absolute_difference_as_percent_of_the_mean_size": 55.4, "mean_absolute_difference_in_changes_between_members_as_percent_of_their_mean_size": 107.7}}}]}